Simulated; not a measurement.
{"formula": "Si5H8Cl4", "space_group": "I-4", "property": "Bader charges", "method": {"name": "r²SCAN+rVV10, with Bader's analysis of the density", "program": "our DFT code", "known_error": "In our tests on over 100 crystals, our DFT code's and VASP's mean charges of an element differed by 0.01 e in the median, and by about 0.3 e at most, in perchlorates, where our DFT code's match a calculation with all the electrons."}, "notes": ["Sites are numbered by element in the order of the structure's list, and are given only where an element's atoms differ by 0.05 e or more.", "A Bader charge is not an oxidation state: in a salt it's usually smaller, and in an alloy it also counts how the atoms share the space.", "Our own script averages the atoms' charges, and gives any maximum of the density on a bond between two like atoms of a non-metal or metalloid to those atoms.", "The remaining notes are on the crystal's structure and ground state.", "In a crystal of molecules, the gap in r²SCAN+rVV10 was typically 35 to 45% narrower than by G₀W₀ in our tests."], "structure": {"cell": {"a": 9.075, "c": 6.914}, "sites": [["Si", "2a", 0, 0, 0], ["Si", "8g", 0.0681, 0.1945, 0.2051], ["H", "8g", 0.0094, 0.174, 0.4029], ["H", "8g", 0.0267, 0.3412, 0.1286], ["Cl", "8g", 0.193, 0.7033, 0.7636]], "relaxed_in": "r²SCAN+rVV10", "starting_structure": "a measured one from the Crystallography Open Database"}, "values": {"mean_charges_e": {"Si": 1.68, "H": -0.66, "Cl": -0.78}, "charges_of_unlike_sites_e": {"Si1": 0.18, "Si2": 2.06}, "mean_basin_volumes_Å3": {"Si": 11.7, "H": 12.2, "Cl": 31.0}}, "ground_state": {"method": "r²SCAN+rVV10", "program": "our DFT code", "energy_above_hull_meV_per_atom": 32, "magnetic_order": "none"}, "run_times": {"this_property": ["Our DFT code, r²SCAN+rVV10 single point with Bader charges (17 atoms, 160 k-points): 10 s on 16 vCPUs (AMD EPYC)."]}}